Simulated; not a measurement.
{"formula": "SrIr2P2", "space_group": "P3_221", "property": "phonon spectrum", "method": {"name": "harmonic phonons by finite displacements in r²SCAN", "program": "The DFT code for the forces and phonopy 4.13 for the interpolation, with our own scripts for the force constants and sums", "known_error": "In our tests of r²SCAN on insulators without moments, the highest optical frequency at Γ, without any longitudinal shift, was typically 1.3% from the measured one (91 crystals) and the entropy at 298 K 1.2% (62), with nine in ten within about 6 and 4%, but one soft polar mode was 30% too low."}, "notes": ["The force constants are from frozen waves at 4 distinct wavevectors, on a superlattice that is at least 13 Å across.", "The LO–TO splitting is from Born charges and ε∞ found by perturbation theory with r²SCAN.", "The sums over the modes are given whether or not the crystal survives to each temperature, and leave out anharmonicity and thermal expansion.", "An instability between the calculated wavevectors could be missed, as could a weak one to a uniform strain.", "The Debye temperature is that of a Debye spectrum with the same mean frequency, and can lie far from the usual one, which rests on the sound waves.", "The dispersion's lines are in the reciprocal axes of the conventional cell, and run from Γ up to the wave that doubles the primitive cell. A point with * is interpolated, which is least sure for the lowest branches, and can make a real mode imaginary. At ζ = 0 the longitudinal modes have their shift for that direction.", "The values leave out spin–orbit coupling.", "The remaining notes are on the crystal's structure and ground state.", "The ground state's two gaps alone don't show whether spin–orbit coupling has inverted the bands.", "With spin–orbit coupling a gap in r²SCAN is usually too narrow, unless the bands are inverted, so it needn't be nearer the real one than the gap without."], "caution": "The crystal's structure or ground state is in some doubt; see the notes after the results.", "structure": {"cell": {"a": 6.729, "c": 7.11}, "sites": [["Sr", "3a", 0.3997, 0, "2/3"], ["Ir", "3a", 0.8707, 0, "2/3"], ["Ir", "3b", 0.4902, 0, "1/6"], ["P", "6c", 0.1232, 0.7839, 0.0422]], "relaxed_in": "r²SCAN", "starting_structure": "a calculated one from the Materials Project"}, "values": {"has_imaginary_modes": false, "highest_frequency_cm-1": 510, "optical_frequencies_at_gamma_cm-1": [98, 98, 98, 108, 108, 111, 116, 116, 121, 126, 126, 128, 131, 131, 133, 136, 144, 144, 147, 150, 157, 157, 176, 176, 289, 299, 299, 308, 308, 319, 342, 342, 346, 361, 361, 365, 431, 446, 446, 482, 492, 492], "frequencies_at_zone_boundary_cm-1": {"A": [51, 65, 65, 69, 104, 104, 105, 106, 106, 107, 116, 116, 119, 127, 127, 128, 134, 134, 142, 142, 145, 145, 147, 158, 164, 164, 182, 285, 285, 304, 308, 322, 322, 345, 350, 350, 350, 370, 370, 433, 456, 456, 474, 474, 510], "M": [52, 54, 72, 82, 94, 95, 99, 108, 111, 112, 114, 120, 122, 124, 127, 127, 129, 135, 136, 141, 145, 150, 153, 154, 162, 175, 179, 291, 294, 295, 305, 310, 321, 339, 347, 352, 360, 366, 375, 431, 444, 460, 467, 491, 503], "L": [64, 70, 72, 80, 83, 95, 100, 105, 110, 111, 113, 118, 120, 122, 123, 130, 131, 137, 139, 145, 146, 149, 154, 154, 163, 165, 182, 291, 295, 303, 305, 313, 320, 338, 340, 345, 361, 375, 376, 429, 448, 454, 482, 493, 496]}, "dispersion_cm-1": {"(ζ, 0, 0)": {"ζ = 0": [0, 0, 0, 98, 98, 99, 108, 110, 111, 116, 116, 121, 127, 128, 128, 131, 131, 133, 136, 144, 145, 147, 150, 157, 159, 176, 178, 289, 299, 299, 307, 308, 319, 342, 346, 352, 361, 365, 368, 431, 446, 454, 482, 492, 492], "ζ = 1/4*": [28, 40, 62, 84, 93, 102, 106, 109, 110, 113, 115, 118, 124, 125, 128, 129, 133, 133, 135, 140, 147, 147, 153, 157, 161, 175, 178, 289, 297, 297, 308, 309, 318, 341, 347, 352, 361, 364, 372, 431, 446, 457, 473, 491, 499], "ζ = 1/2": [52, 54, 72, 82, 94, 95, 99, 108, 111, 112, 114, 120, 122, 124, 127, 127, 129, 135, 136, 141, 145, 150, 153, 154, 162, 175, 179, 291, 294, 295, 305, 310, 321, 339, 347, 352, 360, 366, 375, 431, 444, 460, 467, 491, 503]}, "(ζ, ζ, 0)": {"ζ = 0": [0, 0, 0, 98, 98, 99, 108, 110, 111, 116, 116, 121, 127, 128, 128, 131, 131, 133, 136, 144, 145, 147, 150, 157, 159, 176, 178, 289, 299, 299, 307, 308, 319, 342, 346, 352, 361, 365, 368, 431, 446, 454, 482, 492, 492], "ζ = 1/3*": [48, 67, 67, 77, 96, 96, 102, 108, 108, 112, 115, 115, 123, 123, 123, 130, 130, 140, 142, 145, 145, 150, 151, 151, 157, 177, 177, 292, 294, 294, 300, 318, 318, 339, 348, 348, 364, 364, 374, 432, 449, 449, 481, 481, 505], "ζ = 1/2": [52, 54, 72, 82, 94, 95, 99, 108, 111, 112, 114, 120, 122, 124, 127, 127, 129, 135, 136, 141, 145, 150, 153, 154, 162, 175, 179, 291, 294, 295, 305, 310, 321, 339, 347, 352, 360, 366, 375, 431, 444, 460, 467, 491, 503]}, "(0, 0, ζ)": {"ζ = 0": [0, 0, 0, 98, 98, 98, 108, 108, 116, 116, 117, 126, 127, 127, 129, 131, 131, 133, 137, 144, 144, 147, 151, 157, 157, 176, 176, 289, 299, 299, 307, 307, 321, 342, 342, 361, 361, 361, 365, 441, 446, 446, 482, 492, 492], "ζ = 1/4*": [31, 34, 58, 82, 88, 105, 106, 113, 113, 115, 116, 121, 123, 125, 128, 130, 132, 135, 137, 144, 145, 145, 152, 158, 158, 168, 180, 287, 289, 302, 311, 314, 323, 338, 347, 355, 356, 366, 369, 437, 445, 457, 477, 480, 505], "ζ = 1/2": [51, 65, 65, 69, 104, 104, 105, 106, 106, 107, 116, 116, 119, 127, 127, 128, 134, 134, 142, 142, 145, 145, 147, 158, 164, 164, 182, 285, 285, 304, 308, 322, 322, 345, 350, 350, 350, 370, 370, 433, 456, 456, 474, 474, 510]}}, "density_of_states": {"bin_width_cm-1": 40, "percent_of_modes": [1, 7, 20, 26, 6, 0, 0, 12, 9, 6, 3, 6, 5]}, "mean_frequency_cm-1": 223, "mean_frequency_by_element_cm-1": {"Sr": 130, "Ir": 134, "P": 358}, "debye_temperature_of_the_mean_frequency_K": 427, "widest_gap_cm-1": 103, "branch_groups": [{"branches": 27, "range_cm-1": [0, 182], "kinetic_energy_percent": {"Ir": 63, "Sr": 33}}, {"branches": 6, "range_cm-1": [285, 323], "kinetic_energy_percent": {"P": 94}}, {"branches": 6, "range_cm-1": [337, 376], "kinetic_energy_percent": {"P": 90}}, {"branches": 6, "range_cm-1": [429, 510], "kinetic_energy_percent": {"P": 95}}], "zero_point_energy_meV_per_atom": 41.4, "vibrational_free_energy_meV_per_atom": {"50 K": 41, "100 K": 38, "200 K": 22, "298 K": -4, "600 K": -125, "1000 K": -342}, "vibrational_entropy_J_per_K_mol_atoms": {"50 K": 2.9, "100 K": 9.6, "200 K": 21.1, "298 K": 29.4, "600 K": 45.8, "1000 K": 58.3}, "isochoric_heat_capacity_J_per_K_mol_atoms": {"50 K": 6.3, "100 K": 13.1, "200 K": 19.7, "298 K": 22.1, "600 K": 24.2, "1000 K": 24.7}, "isochoric_specific_heat_at_298_K_J_per_g_K": 0.207, "mean_on_site_force_constant_N_per_m": {"Sr": 95, "Ir": 254, "P": 251}, "rms_displacement_along_one_axis_at_298_K_Å": {"Sr": 0.083, "Ir": 0.064, "P": 0.068}, "rms_displacement_along_one_axis_at_0_K_Å": {"Sr": 0.04, "Ir": 0.028, "P": 0.042}, "rms_displacement_by_axis_at_298_K_Å": {"Sr": {"c": 0.079, "perpendicular to c": 0.085}, "Ir": {"c": 0.059, "perpendicular to c": 0.066}, "P": {"c": 0.066, "perpendicular to c": 0.069}}}, "ground_state": {"method": "r²SCAN", "program": "dft", "energy_above_hull_meV_per_atom": 0, "magnetic_order": "none"}, "notes_on_the_results": {"notes": ["The optical frequencies at Γ are without the shift of the longitudinal modes, which takes none above the highest.", "The zone's boundary is listed only where a wave doubles the cell. The softest mode there has 85% of its kinetic energy on Ir, and moves the atoms mostly perpendicular to c. Ir moves furthest.", "The remaining notes are on the crystal's structure and ground state.", "In r²SCAN, a gap as narrow as this crystal's is often half the real one, or less."]}, "run_times": {"this_property": ["r²SCAN single point (15 atoms, 6×6×6 k-mesh): 42 s on 4 vCPUs (AMD EPYC).", "r²SCAN single point, 73 runs: from 26 s (15 atoms, 6×6×6 k-mesh) to 1.8 min (30 atoms, 108 k-points) on 16 vCPUs (AMD EPYC), summing to 80 min.", "r²SCAN DFPT permittivity and Born charges with their ground state (15 atoms, 144 k-points, further k-points of its own for the field's response): 2.0 min on 16 vCPUs (AMD EPYC).", "phonopy, phonon spectrum and thermal properties from given force constants (15 atoms): 4 s on 4 vCPUs (AMD EPYC).", "phonopy, phonon density of states from given force constants (15 atoms): 2 s on 4 vCPUs (AMD EPYC).", "phonopy, phonon dispersion from given force constants (15 atoms): 2 s on 4 vCPUs (AMD EPYC).", "Together these used 22 vCPU-hours."]}}